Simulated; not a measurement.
{"formula": "Fr2MoF6", "space_group": "I4/mmm", "property": "effective masses", "method": {"name": "r²SCAN+U without spin–orbit coupling or phonons, as the bare bands' conductivity masses, averaged over each edge's carriers at 300 K", "program": "The DFT code and BoltzTraP2 26.3.1"}, "notes": ["A carrier's mass is the harmonic mean over directions.", "The distance to the next band is the least at one k-point, among the states within 0.1 eV of the edge.", "A density-of-states mass is that of one band with both spins which would hold as many carriers.", "Spin–orbit coupling on its heavy atoms can change the masses markedly.", "The moments are held in their order, which a real crystal may have lost at 300 K. Another order, even of nearly the same energy, can halve or double a heavy mass.", "Values are capped at 50 mₑ. A heavier mass is only rough, and the interpolation's noise can make it far too light.", "These masses can depend strongly on the U, and with the same U two codes differed by a quarter in one of our tests. Real carriers in such a crystal may hop as small polarons, which are left out.", "Coordinates of k are in the reciprocal axes of the conventional cell.", "The remaining notes are on the crystal's structure and ground state.", "Nearly all the compounds of Fr from which the hull is built are copies of like elements' compounds, so a missing competing phase is likelier than usual.", "The gap in r²SCAN+U may be too narrow, but a U on Mo or W can also open a gap in a crystal that is really a metal.", "r²SCAN+U can choose the wrong magnetic order, or give one to a crystal that really has none.", "With a U, an order of the d orbitals can distort a crystal far more than it really does."], "caution": "Some of these results are doubtful; see the notes after them.", "values": {"electron_mass_mₑ": 21, "electron_masses_by_direction_mₑ": {"in the ab plane": 16, "along c": "over 50"}, "electron_density_of_states_mass_mₑ": 7.8, "effective_density_of_conduction_states_at_300_K_per_cm3": 5.5e+20, "conduction_bottom_at": "zone-boundary point k = (0, 0, 1)", "distance_to_the_next_conduction_band_of_its_spin_eV": 2.73, "distance_to_the_conduction_bottom_of_the_other_spin_eV": 1.07, "hole_mass_mₑ": "over 50", "hole_masses_by_direction_mₑ": {"in the ab plane": "over 50", "along c": "over 50"}, "hole_density_of_states_mass_mₑ": 25, "effective_density_of_valence_states_at_300_K_per_cm3": 3.2e+21, "valence_top_at": "Γ", "distance_to_the_next_valence_band_of_its_spin_eV": 0.0, "distance_to_the_valence_top_of_the_other_spin_eV": 2.81}, "structure": {"cell": {"a": 6.447, "c": 9.718}, "sites": [["Fr", "4d", 0, 0.5, 0.25], ["Mo", "2a", 0, 0, 0], ["F", "4e", 0, 0, 0.2073], ["F", "8h", 0.2132, 0.2132, 0]], "relaxed_in": "r²SCAN+U (U = 2.7 eV on Mo)", "starting_structure": "a guess, made by putting other elements into another crystal's structure, with its cell estimated from like compounds, by learned potentials and a fit to DFT's volumes"}, "ground_state": {"method": "r²SCAN+U", "program": "dft", "energy_above_hull_meV_per_atom": 0, "magnetic_order": "ferromagnetic", "kind_of_order_is_decided_in_this_method": false}, "notes_on_the_results": {"notes": ["Electrons, whose edge lies at the zone-boundary point k = (0, 0, 1): 15.9 mₑ in the ab plane and 56 along c, with a harmonic mean of 20.9. Their density-of-states mass, that of one band with both spins which would hold as many carriers as all their valleys do, is 7.82 mₑ. At the edge's own wavevector, the next band of its spin lies 3.43 eV higher. Among the states within 0.1 eV of the edge, that vertical distance falls to about 2.73 eV. The other spin's edge lies about 1.07 eV higher.", "Holes, whose edge lies at Γ: 52 mₑ in the ab plane and 74 along c, with a harmonic mean of 57. Their density-of-states mass, that of one band with both spins which would hold as many carriers as all their valleys do, is 25.2 mₑ. Two bands of one spin meet at the edge, to within 5 meV. The other spin's edge lies about 2.81 eV lower.", "HSE06 puts the valence top at zone-boundary point k = (0, 0, 1), so the holes' masses may differ from these.", "The remaining notes are on the crystal's structure and ground state.", "The crystal's relaxation began in space group Fm-3m with 9 atoms in the primitive cell, and didn't keep that symmetry.", "The magnetic order is undecided, since the lowest states are too close to rank with confidence."], "on_the_method": {"known_error": "We have no test on magnets or on bands as narrow as its electrons' and holes', whose masses depend strongly on the functional and the U, and whose real carriers often hop as small polarons."}}, "run_times": {"this_property": ["r²SCAN+U single point with band energies, 4 runs (9 atoms, 200 k-points, spin-polarised): from 26 s (bands at 72 k-points) to 67 s (bands at 320 k-points) on 16 vCPUs (Intel Xeon), summing to 2.9 min.", "BoltzTraP2, band interpolation and Boltzmann transport (9 atoms, 3 bands, 87 irreducible k-points): 4 s on 4 vCPUs (AMD EPYC).", "Together these used 47 vCPU-minutes."]}}